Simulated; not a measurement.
{"formula": "CsH2SI", "space_group": "Pmma", "property": "effective masses", "method": {"name": "r²SCAN+rVV10 without spin–orbit coupling or phonons, as the bare bands' conductivity masses, averaged over each edge's carriers at 300 K", "program": "The DFT code and BoltzTraP2 26.3.1", "known_error": "In our tests against HSE06 with spin–orbit coupling, r²SCAN's mean masses were 8% off for the electrons of 12 semiconductors and 13% off for the holes of nine, which were mostly too light."}, "notes": ["The layers lie in the ab plane.", "A carrier's mass is the harmonic mean over directions.", "The distance to the next band is the least at one k-point, among the states within 0.1 eV of the edge.", "Spin–orbit coupling on its heavy atoms can change the masses markedly.", "The remaining notes are on the crystal's structure and ground state.", "The gap in r²SCAN+rVV10 is typically 20 to 30% too narrow, by our tests.", "With spin–orbit coupling a gap in r²SCAN+rVV10 is usually too narrow, so it needn't be nearer the real one than the gap without."], "caution": "The crystal's structure or ground state is in some doubt; see the notes after the results.", "structure": {"cell": {"a": 10.444, "b": 5.595, "c": 5.596}, "sites": [["Cs", "2a", 0, 0, 0], ["H", "4k", 0.25, 0.1779, 0.3657], ["S", "2e", 0.25, 0, 0.5314], ["I", "2f", 0.25, 0.5, -0.0002]], "relaxed_in": "r²SCAN+rVV10", "starting_structure": "a calculated one, made by putting other elements into a structure from the Materials Project or the Crystallography Open Database and relaxing it with the learned potential PET-OMat"}, "values": {"electron_mass_mₑ": 0.52, "electron_masses_by_direction_mₑ": {"along a": 0.42, "along c": 0.5, "along b": 0.71}, "electron_mass_within_layers_mₑ": 0.53, "electron_density_of_states_mass_mₑ": 0.52, "effective_density_of_conduction_states_at_300_K_per_cm3": 9.5e+18, "conduction_bottom_at": "Γ", "distance_to_the_next_conduction_band_eV": 0.48, "hole_mass_mₑ": 1.5, "hole_masses_by_direction_mₑ": {"along c": 0.89, "along b": 1.3, "along a": 15}, "hole_mass_within_layers_mₑ": 2.4, "hole_density_of_states_mass_mₑ": 2.6, "effective_density_of_valence_states_at_300_K_per_cm3": 1e+20, "valence_top_at": "Γ", "distance_to_the_next_valence_band_eV": 0.0}, "ground_state": {"method": "r²SCAN+rVV10", "program": "dft", "energy_above_hull_meV_per_atom": 40, "magnetic_order": "none"}, "notes_on_the_results": {"notes": ["The remaining notes are on the crystal's structure and ground state.", "The crystal's relaxation moved far from the starting structure."]}, "run_times": {"this_property": ["r²SCAN+rVV10 single point with band energies, 5 runs (10 atoms, 36 k-points): from 6 s (bands at 42 k-points) to 19 s (bands at 320 k-points) on 16 vCPUs (Intel Xeon), summing to 60 s.", "r²SCAN+rVV10 single point with band energies (10 atoms, 36 k-points, bands at 21 k-points): 12 s on 4 vCPUs (Intel Xeon).", "BoltzTraP2, band interpolation and Boltzmann transport (10 atoms, 7 bands, 524 irreducible k-points): 17 s on 4 vCPUs (AMD EPYC).", "Together these used 18 vCPU-minutes."]}}